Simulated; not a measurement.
{"formula": "SrBr2", "space_group": "Pnma", "property": "refractive index and optical absorption", "method": {"name": "r²SCAN+rVV10 by independent particles, moved to HSE06's gap, without excitons, local fields, phonons or spin–orbit coupling", "program": "dft", "known_error": "In our tests on 54 crystals with direct gaps over 1.2 eV, it missed the refractive index measured below the gap by 3% on average, while Abbe numbers were about a quarter too high, and absorption near the edge was often only half the measured."}, "notes": ["The onsets rest on HSE06's gap, which is too narrow in such halides, and leave out excitons, which lower a real edge and so take back part of that error. In our tests on five, that gap lay from 1.5 eV under the measured edge of absorption to 0.3 above it.", "The remaining notes are on the crystal's structure and ground state.", "A real form can lie above another if it is made at high pressure or temperature. DFT can also misrank two forms, as r²SCAN puts rutile above anatase, and hcp Co above bcc.", "The gap of a halide in r²SCAN+rVV10 is typically 25 to 35% too narrow, by our tests."], "caution": "Some of these results are doubtful; see the notes after them.", "values": {"refractive_index_at_long_wavelengths": 1.77, "electronic_permittivity": 3.15, "refractive_index_at_589_nm": 1.81, "refractive_index_at_589_nm_by_polarisation": {"along a": 1.8, "along b": 1.8, "along c": 1.81}, "birefringence_at_long_wavelengths": 0.006, "birefringence_at_589_nm": 0.007, "abbe_number": 36, "onset_of_direct_absorption_at_1_per_μm_eV": 5.87, "onset_above_band_gap_eV": 0.18, "onset_of_direct_absorption_at_10_per_μm_eV": 6.33, "direct_absorption_at_589_nm_per_μm": 0, "efficiency_of_an_ideal_solar_cell_0.5_μm_thick_by_direct_absorption_percent": 0.0}, "structure": {"cell": {"a": 11.279, "b": 4.675, "c": 7.753}, "sites": [["Sr", "4c", 0.1684, 0.25, 0.1377], ["Br", "4c", 0.3781, 0.25, 0.8833], ["Br", "4c", 0.3905, 0.25, 0.3817]], "relaxed_in": "r²SCAN+rVV10", "starting_structure": "a calculated one from the Materials Project"}, "ground_state": {"method": "r²SCAN+rVV10", "program": "dft", "energy_above_hull_meV_per_atom": 12, "magnetic_order": "none"}, "notes_on_the_results": {"notes": ["Every transition is moved up by 0.61 eV, which makes the least direct gap 5.69 eV, as in HSE06. That is also its band gap.", "The transition across r²SCAN+rVV10's least direct gap, at Γ, is weak: its Kane energy 2|p|²/m is 0.89 eV, as a mean over polarisations (2.7 along a, 0.00 along b and 0.00 along c). The first transition at that point whose mean Kane energy is 1 eV or more lies 0.17 eV higher.", "Some polarisation reaches 1 per μm at 5.81 eV, and at 6.07 eV all of them do, a spread of 0.26 eV. By axis, it is first reached at 5.81 eV along a, 6.07 eV along b and 5.86 eV along c.", "Up to 13 eV, the mean ε₂, smoothed, has a peak of 6.6 at 8.3 eV.", "Spin–orbit coupling, which is left out, narrows the band gap by 0.07 eV, and may move the onsets by as much.", "The remaining notes are on the crystal's structure and ground state.", "The crystal lies 12 meV per atom above another structure of this formula, a measured one (COD 1535424) in space group P4/n."]}, "run_times": {"this_property": ["HSE06 single point with band energies (12 atoms, 16 k-points, bands at 5 k-points): 19 s on 16 vCPUs (AMD EPYC).", "r²SCAN+rVV10 single point with independent-particle optics, 2 runs (12 atoms, 40 k-points): 16 s (1 k-point for the optics, 58 empty bands) and 4.3 min (91 empty bands) on 4 vCPUs (AMD EPYC).", "Together these used 24 vCPU-minutes."]}}